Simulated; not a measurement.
{"series": "Hf on Al's site in Al2O3, at each charge, as a scatterer of heat", "what_changes": "the charge", "about": "These values are gathered from the members' own records, and the series may have further members that aren't given here. A pair of members is compared in the methods that have both. The methods disagree on it if two put it in opposite orders, each by more than any stated margin, and it's otherwise too close to tell if one is within that margin. Signs are counted likewise. A percentage is null where the mean size is within the margin. Agreement between methods doesn't show that they're right.", "quantities": [{"quantity": "the thermal resistivity that 1e20 defects per cm³ add at 300 K, in m K/kW", "methods_and_checks": ["Each value is from VASP's force constants in that method, our T-matrix for one defect, and phono3py's Boltzmann equation, with our own sum over the three lowest branches. HSE06 and PBEsol take part of their force constants from r²SCAN, so the three aren't independent. Scattering by free carriers is left out, and for dopants that give them the measured added resistivity is typically four times r²SCAN's. For other impurities r²SCAN's is typically off by a factor of 1.6, either way. Both missed our pass mark of 1.5. Defects nearly always lower the conductivity, so the tally of signs says little here."], "members": [{"member": "a charge of +1", "r²SCAN": 12.1, "HSE06": 12.4, "PBEsol": 12.6}, {"member": "a charge of 0", "note": "It's rough in PBEsol, for a reason that its own record gives.", "r²SCAN": 11.7, "PBEsol": 12.2}, {"member": "a charge of −1", "r²SCAN": 16.6, "HSE06": 16.8, "PBEsol": 17.7}], "agreement": {"all methods": {"on_each_member's_sign": {"agree": 3, "disagree": 0}, "on_each_pair's_order": {"agree": 3, "disagree": 0}}, "PBEsol against r²SCAN": {"on_each_member's_sign": {"agree": 3, "disagree": 0}, "on_each_pair's_order": {"agree": 3, "disagree": 0}, "mean_difference": 0.7, "mean_absolute_difference_as_percent_of_the_mean_size": 5.2, "mean_absolute_difference_in_changes_between_members_as_percent_of_their_mean_size": 12.2}, "HSE06 against r²SCAN": {"on_each_member's_sign": {"agree": 2, "disagree": 0}, "on_each_pair's_order": {"agree": 1, "disagree": 0}, "mean_difference": 0.25, "mean_absolute_difference_as_percent_of_the_mean_size": 1.7, "mean_absolute_difference_in_changes_between_members_as_percent_of_their_mean_size": 2.2}}}, {"quantity": "the fall in the conductivity, as a mean over directions, at 300 K with 1e20 defects per cm³, in per cent", "methods_and_checks": ["Each value is from VASP's force constants in that method, our T-matrix for one defect, and phono3py's Boltzmann equation, with our own sum over the three lowest branches. HSE06 and PBEsol take part of their force constants from r²SCAN, so the three aren't independent. Scattering by free carriers is left out, and for dopants that give them the measured added resistivity is typically four times r²SCAN's. For other impurities r²SCAN's is typically off by a factor of 1.6, either way. Both missed our pass mark of 1.5. Defects nearly always lower the conductivity, so the tally of signs says little here."], "members": [{"member": "a charge of +1", "r²SCAN": 32.0, "HSE06": 31.2, "PBEsol": 31.1}, {"member": "a charge of 0", "note": "It's rough in PBEsol, for a reason that its own record gives.", "r²SCAN": 31.2, "PBEsol": 30.5}, {"member": "a charge of −1", "r²SCAN": 39.2, "HSE06": 38.2, "PBEsol": 38.9}], "agreement": {"margin": 1.0, "all methods": {"on_each_member's_sign": {"agree": 3, "disagree": 0}, "on_each_pair's_order": {"agree": 2, "disagree": 0, "too_close_to_tell": 1}}, "PBEsol against r²SCAN": {"on_each_member's_sign": {"agree": 3, "disagree": 0}, "on_each_pair's_order": {"agree": 2, "disagree": 0, "too_close_to_tell": 1}, "mean_difference": -0.633, "mean_absolute_difference_as_percent_of_the_mean_size": 1.9, "mean_absolute_difference_in_changes_between_members_as_percent_of_their_mean_size": 7.5}, "HSE06 against r²SCAN": {"on_each_member's_sign": {"agree": 2, "disagree": 0}, "on_each_pair's_order": {"agree": 1, "disagree": 0}, "mean_difference": -0.9, "mean_absolute_difference_as_percent_of_the_mean_size": 2.5, "mean_absolute_difference_in_changes_between_members_as_percent_of_their_mean_size": 2.8}}}, {"quantity": "the guest's mean stiffness against being moved alone, as a change in per cent from that of the atom that it replaces", "methods_and_checks": ["Each value is from VASP's force constants in that method, our T-matrix for one defect, and phono3py's Boltzmann equation, with our own sum over the three lowest branches. HSE06 and PBEsol take part of their force constants from r²SCAN, so the three aren't independent. Scattering by free carriers is left out, and for dopants that give them the measured added resistivity is typically four times r²SCAN's. For other impurities r²SCAN's is typically off by a factor of 1.6, either way. Both missed our pass mark of 1.5."], "members": [{"member": "a charge of +1", "r²SCAN": 53.0, "HSE06": 56.0, "PBEsol": 54.0}, {"member": "a charge of 0", "note": "It's rough in PBEsol, for a reason that its own record gives.", "r²SCAN": 27.0, "PBEsol": 27.0}, {"member": "a charge of −1", "r²SCAN": 52.0, "HSE06": 55.0, "PBEsol": 51.0}], "agreement": {"margin": 2.0, "all methods": {"on_each_member's_sign": {"agree": 3, "disagree": 0}, "on_each_pair's_order": {"agree": 2, "disagree": 0, "too_close_to_tell": 1}}, "PBEsol against r²SCAN": {"on_each_member's_sign": {"agree": 3, "disagree": 0}, "on_each_pair's_order": {"agree": 2, "disagree": 0, "too_close_to_tell": 1}, "mean_difference": 0.0, "mean_absolute_difference_as_percent_of_the_mean_size": 1.5, "mean_absolute_difference_in_changes_between_members_as_percent_of_their_mean_size": 7.7}, "HSE06 against r²SCAN": {"on_each_member's_sign": {"agree": 2, "disagree": 0}, "on_each_pair's_order": {"agree": 0, "disagree": 0, "too_close_to_tell": 1}, "mean_difference": 3.0, "mean_absolute_difference_as_percent_of_the_mean_size": 5.7, "mean_absolute_difference_in_changes_between_members_as_percent_of_their_mean_size": null}}}]}